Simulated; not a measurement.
{"formula": "Ba2Sr2Sb2S", "space_group": "I4/mmm", "property": "orbital make-up of the electronic states", "method": {"name": "r²SCAN+rVV10, with Löwdin's projections of the states", "program": "our DFT code", "known_error": "In our tests on 61 crystals, our DFT code and VASP agreed within 0.05 eV on a centre and 1 point on a share nine times in ten, but another choice of orbitals often changes a share by 10 to 60% of itself, and typically moves a centre by 0.1 eV, or by 0.3 for an early metal's d and 0.7 for a metal's p."}, "notes": ["Our DFT code projects the states on free atoms' orbitals, made orthogonal by Löwdin's method, and our own script averages over energy, so counts and shares are approximate.", "A shell's centre is the mean energy of the middle 80% of its filled states, over all its element's atoms, and its marks are the means around their 10% and 90% points. Its count includes its share of the bonds, so a formally empty shell has one too.", "Energies are from the valence-band top, and states are counted down to −17 eV. A shell may have gaps between its marks, so its centre is a mean and needn't be a level. Weight in a distant band can pull a mark far out, and the centre too.", "The shares of the highest filled and the lowest empty state are means over any states that are degenerate with them. Those within 0.3 eV can differ, since a flatter band nearby can outweigh that state.", "The rest of the states lies in shells that aren't named, such as most elements' outer s, or in no orbital, as between the atoms. Most metals' empty p shells aren't projected on, so their neighbours' counts and shares take in part of that weight.", "The empty d shells of Ba and Sr are projected on for the shares, and not for the counts.", "The d shells of Ba and Sr are wide enough to take in part of the neighbours' states, so their weight in the filled states can be too high.", "These states are calculated without spin–orbit coupling, which would split Ba 5p and Sb 5p.", "The remaining notes are on the crystal's structure and ground state.", "Without spin–orbit coupling, a narrow gap in r²SCAN+rVV10 of a compound of Sb, Te, Hg or Tl can be too wide as well as too narrow.", "With spin–orbit coupling a gap in r²SCAN+rVV10 is usually too narrow, so it needn't be nearer the real one than the gap without."], "structure": {"cell": {"a": 5.478, "c": 18.052}, "sites": [["Ba", "4e", 0, 0, 0.1763], ["Sr", "4c", 0, 0.5, 0], ["Sb", "4e", 0, 0, 0.3702], ["S", "2a", 0, 0, 0]], "relaxed_in": "r²SCAN+rVV10", "starting_structure": "a calculated one from the Alexandria database"}, "values": {"filled_shells": {"Ba 5p": {"electrons_per_atom": 6.0, "centre_eV": -13.83, "lower_mark_eV": -14.0, "upper_mark_eV": -13.6}, "Sb 5s": {"electrons_per_atom": 1.8, "centre_eV": -7.78, "lower_mark_eV": -7.9, "upper_mark_eV": -7.7}, "Sb 5p": {"electrons_per_atom": 4.9, "centre_eV": -0.94, "lower_mark_eV": -1.6, "upper_mark_eV": -0.4}, "S 3p": {"electrons_per_atom": 5.4, "centre_eV": -3.41, "lower_mark_eV": -4.0, "upper_mark_eV": -2.5}}, "shares_within_0.3_eV_of_the_valence_band_top_percent": {"Sb 5p": 79, "Ba 5d": 11, "S 3p": 3, "Sr 4d": 2, "the rest": 5}, "shares_within_0.3_eV_of_the_conduction_band_bottom_percent": {"Ba 5d": 79, "Sr 4d": 11, "Sb 5p": 5, "the rest": 5}, "shares_of_the_highest_filled_state_percent": {"Sb 5p": 78, "Ba 5d": 11, "S 3p": 7, "Sb 5s": 1, "the rest": 3}, "shares_of_the_lowest_empty_state_percent": {"Ba 5d": 80, "Sr 4d": 15, "the rest": 6}}, "ground_state": {"method": "r²SCAN+rVV10", "program": "our DFT code", "energy_above_hull_meV_per_atom": 45, "magnetic_order": "none"}, "notes_on_the_results": {"notes": ["The highest energy at which Ba 5p holds most of the states is −13.73 eV, and the next band begins 0.75 eV above that."]}, "run_times": {"this_property": ["Our DFT code, r²SCAN+rVV10 single point with density of states, 2 runs (7 atoms, 6×6×6 k-mesh, 11×11×11 k-mesh for the density of states): 21 s each on 16 vCPUs (AMD EPYC).", "Of these, the runs added for the analysis of the shells (methods run: r²SCAN+rVV10) used 5.6 vCPU-minutes.", "Of these, the runs added for the analysis of the band edges (methods run: r²SCAN+rVV10) used 5.6 vCPU-minutes.", "A calculation may also rest on runs that weren't added for it."]}}